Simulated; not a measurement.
{"formula": "In2ZrI4Cl2", "space_group": "C2/m", "property": "effective masses", "method": {"name": "r²SCAN+rVV10 without spin–orbit coupling or phonons, as the bare bands' conductivity masses, averaged over each edge's carriers at 300 K", "program": "The DFT code and BoltzTraP2 26.3.1", "known_error": "In our tests against HSE06 with spin–orbit coupling, r²SCAN's mean masses were 8% off for the electrons of 12 semiconductors and 13% off for the holes of nine, which were mostly too light."}, "notes": ["The layers lie in the ab plane.", "A carrier's mass is the harmonic mean over directions.", "The distance to the next band is the least at one k-point, among the states within 0.1 eV of the edge.", "Spin–orbit coupling on its heavy atoms can change the masses markedly.", "Coordinates of k are in the reciprocal axes of the conventional cell.", "The remaining notes are on the crystal's structure and ground state.", "The gap of a halide in r²SCAN+rVV10 is typically 25 to 35% too narrow, by our tests."], "caution": "The crystal's structure or ground state is in some doubt; see the notes after the results.", "structure": {"cell": {"a": 12.522, "b": 8.043, "c": 6.285, "beta": 96.97}, "sites": [["In", "4i", 0.3274, 0, 0.7689], ["Zr", "2a", 0, 0, 0], ["I", "8j", 0.1085, 0.2542, 0.784], ["Cl", "4i", 0.1464, 0, 0.2891]], "relaxed_in": "r²SCAN+rVV10", "starting_structure": "a calculated one from the Alexandria database"}, "values": {"electron_mass_mₑ": 0.99, "electron_masses_by_direction_mₑ": {"along b": 0.51, "at 7° from a": 1.4, "at 7° from the normal to the ab plane": 2.9}, "electron_mass_within_layers_mₑ": 0.75, "electron_density_of_states_mass_mₑ": 1.2, "effective_density_of_conduction_states_at_300_K_per_cm3": 3.1e+19, "conduction_bottom_at": "Γ", "distance_to_the_next_conduction_band_eV": 0.58, "hole_mass_mₑ": 1.5, "hole_masses_by_direction_mₑ": {"along b": 1.2, "at 12° from the normal to the ab plane": 1.3, "at 12° from a": 2.4}, "hole_mass_within_layers_mₑ": 1.6, "hole_density_of_states_mass_mₑ": 3.2, "effective_density_of_valence_states_at_300_K_per_cm3": 1.5e+20, "valence_top_at": "zone-boundary point k = (0.5, 0.5, −0.5)", "distance_to_the_next_valence_band_eV": 0.15}, "ground_state": {"method": "r²SCAN+rVV10", "program": "dft", "energy_above_hull_meV_per_atom": 28, "magnetic_order": "none"}, "notes_on_the_results": {"notes": ["The remaining notes are on the crystal's structure and ground state.", "The crystal's relaxation moved far from the starting structure."]}, "run_times": {"this_property": ["r²SCAN+rVV10 single point with band energies, 5 runs (9 atoms, 30 k-points): from 9 s (bands at 57 k-points) to 24 s (bands at 320 k-points) on 16 vCPUs (Intel Xeon), summing to 94 s.", "r²SCAN+rVV10 single point with band energies (9 atoms, 30 k-points, bands at 1 k-point): 12 s on 4 vCPUs (Intel Xeon).", "BoltzTraP2, band interpolation and Boltzmann transport (9 atoms, 4 bands, 582 irreducible k-points): 8 s on 4 vCPUs (AMD EPYC).", "Together these used 26 vCPU-minutes."]}}